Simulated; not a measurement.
{"series": "Guests put into the same voids of amorphous Ni₅₀Ta₅₀, in which only the guest changes", "guest": "P", "host": "amorphous Ni₅₀Ta₅₀", "what": "One extra P atom, put in turn into each cell's roomiest void and the roomiest that lies 4.5 Å or more from that, and the lowest way that was found out of the place in which it comes to rest. That can be the site of a host atom, which it has pushed away. These are single hops, often uphill or with neighbours moving too, and not a path across the film.", "method": "Plane-wave PAW DFT in our DFT code, in neutral cells at the host's own lattice, with a Gaussian smearing of 0.1 eV and no vibrational terms. r²SCAN relaxed the atoms to about 0.025 eV/Å, and ran climbing-image elastic bands to 0.06, at the one k-point (¼, ¼, ¼) and without the program's default test that a top has only one unstable direction. Its energies are single points with a search for lower electronic states, on a shifted 2×2×2 mesh, with a smooth cutoff centred on 510 eV, and are extrapolated to no smearing. PBEsol and RPBE have the same structures, scaled to the host's volume in that functional, with no relaxation or search of their own, so a very low barrier can come out negative. They start from r²SCAN's state, or for a foreign guest from V to Ni afresh, with a moment on it.", "search": "The learned potential PET-MAD-S 1.6 let the guest fall, up to six times, to any lower state that it found within 2 Å or behind a barrier under 0.3 eV. It then pulled it in up to 16 directions until it rested in a well 2 Å or more away, and relaxed up to six of those paths. r²SCAN ran up to four of the lowest. From r²SCAN's start, another learned potential then made bands to up to 32 points around the guest, and r²SCAN ran up to three of the lowest. Where r²SCAN met a lower start, both searches proposed again from there, for up to six rounds in all. r²SCAN's lowest band from the last start that moves the guest 1.8 Å or more is given, with any that ends in a well preferred.", "definitions": "The solution energy is the cell's with the guest, less the host's and that of an atom of the guest's element. Where the host relaxed to a lower state once the guest was taken out, that state is the reference (host_settled_by_eV). The barrier is the path's top over its start, and the top over the element is the sum of those two. Any settling of the glass along the path counts in its top and end. An element's reference is its crystal, relaxed in each functional: black P, which swells by over 30% in RPBE. A rate is (kT/h) exp(−barrier/kT), with that prefactor assumed, for a guest that is already at the start. It ignores the hop back, and so is no rate of diffusion. Neighbours lie within 0.45 Å of the sum of the two covalent radii. Charges and volumes are Bader's, and are null where the program warned of unstable basins at or beside the guest, and for Be, whose charges proved erratic. Moments are Hirshfeld's, and in a host that is otherwise no magnet a small one on the cell alone may be an artefact. atoms_near lists those within 3.6 Å of the guest, by their x, y and z from it in Å. band is at the one k-point, and gives each image's distance of the guest from its start in Å, and its energy in eV. Of the other bands, an unfinished one was usually stopped as too high, so its top is no saddle, and one to no well ends under 0.05 eV below its top. band's_warnings are the program's own codes. estimated_change_at_a_relaxed_volume_eV comes from the pressures and the bulk modulus, and isn't included in any value.", "lab_check": "This missed its check. In 16 scored cases in glasses of metals alone, the main method's mean barrier was on average 48% from the measured activation energy of diffusion (Hahn et al., 1987; Dörner and Mehrer, 1991; Sharma et al., 1994; Faupel et al., 2003; Rigoni et al., 2024), and too low in all, where our mark was 20%. So these single hops' barriers and rates shouldn't be taken for those of long-range diffusion. Changes between guests in one glass were off by a mean of 0.18 eV, or 65% of their measured size, and 8 of the 8 over 0.3 eV had the right sign. Ag's mean barrier in CuZr was 32% over a doubtful measurement that we had set aside beforehand. No solution energy was checked.", "known_errors": "Sites differ, so in nitrides and carbides a case's mean solution energy has a standard error of about 0.24 eV (34% of its typical size), and its mean barrier one of 0.23 eV (18%). In other hosts those are 0.16 eV (26%) and 0.18 eV (16%). A missed path leaves a barrier too high, and a missed site leaves a solution energy too high and usually its barrier too low. A settling of the glass that no run exposed counts as binding, and leaves a solution energy too low. The later rounds of the search lowered the first round's top by over 0.1 eV in 161 of 791 voids. In 5% of hops the motion across the top is chiefly the host's, so the barrier of the guest's own step may differ. In 15 cases, a search twice as hard from another seed moved 90 solution energies by a mean of 0.24 eV (31% of their mean size): 22 down and 14 up by over 0.1 eV, and at worst by 2.0. It moved 88 barriers by a mean of 0.29 eV (22% of their mean size): 22 down and 24 up by over 0.1 eV, and at worst by 2.5. It moved those 15 cases' mean barriers by a mean of 0.16 eV (12% of their mean size). Going from the one k-point to the mesh moved 1309 barriers of voids and vacancies by a mean of 0.05 eV (5% of their mean size), and a 3×3×3 mesh then moved 16 voids' barriers by a mean of 0.02 eV (1% of their mean size). VASP's r²SCAN, on the same structures, differed from 23 barriers by a mean of 0.005 eV (0.5% of their mean size). The test of a top's order left 13 voids' barriers unchanged, 12 of them in metallic glasses. Three more, in trial cells of nitrides, gave no comparison, as the repeat found a lower start. No larger cell was tried.", "the_host": {"cells": "3 periodic cells with no surface, chosen from four or five for a low energy and no strong Bragg peak, though so small a cell can be partly ordered or demixed. Learned potentials quenched them from the melt (NEP89, under 1 GPa, at about 2 and 8 K/ps). The learned PET-MAD-S 1.6 annealed each briefly and kept whichever of 450 or more local disturbances, swaps of unlike atoms among them, lowered it, and r²SCAN relaxed it to about zero stress. Such a glass can still settle further, and a deposited film can be more porous, less pure or crystalline.", "atoms_in_a_cell": {"Ni": 50, "Ta": 50}, "in_r²SCAN_without_spin": {"density_g_cm3": 13.91, "one_cell's_rough_bulk_modulus_GPa": 230, "states_at_the_Fermi_level_per_eV_and_atom": 0.83, "mean_Bader_charges_e": {"Ni": -0.81, "Ta": 0.81}}}, "over_the_voids": {"solution_energy_eV": {"count": 6, "mean": {"r²SCAN": -1.56, "PBEsol": -1.65, "RPBE": -1.38}, "r²SCAN's_range": [-1.93, -0.77], "r²SCAN's_standard_error": 0.17, "methods'_agreement_beyond_0.05_eV": {"on_each_member's_sign": {"agree": 6, "disagree": 0}, "on_each_pair's_order": {"agree": 13, "disagree": 0, "too_close_to_tell": 2}}}, "barrier_eV": {"count": 6, "mean": {"r²SCAN": 1.23, "PBEsol": 1.19, "RPBE": 1.12}, "r²SCAN's_range": [1.67], "r²SCAN's_standard_error": 0.18, "methods'_agreement_beyond_0.05_eV": {"on_each_member's_sign": {"agree": 6, "disagree": 0}, "on_each_pair's_order": {"agree": 13, "disagree": 0, "too_close_to_tell": 2}}}, "top_over_the_element_eV": {"count": 6, "mean": {"r²SCAN": -0.33, "PBEsol": -0.47, "RPBE": -0.26}, "r²SCAN's_standard_error": 0.19, "methods'_agreement_beyond_0.05_eV": {"on_each_member's_sign": {"agree": 5, "disagree": 0, "too_close_to_tell": 1}, "on_each_pair's_order": {"agree": 14, "disagree": 0, "too_close_to_tell": 1}}}}, "voids": [{"cell": 1, "solution_energy_eV": {"r²SCAN": -1.93, "PBEsol": -1.95, "RPBE": -1.66}, "barrier_eV": {"r²SCAN": 1.38, "PBEsol": 1.3, "RPBE": 1.3}, "top_over_the_element_eV": {"r²SCAN": -0.55, "PBEsol": -0.65, "RPBE": -0.37}, "end_over_start_eV": {"r²SCAN": 0.55, "PBEsol": 0.45, "RPBE": 0.54}, "log10_of_the_hop's_rate_per_s": {"100 °C": {"r²SCAN": -5.7, "PBEsol": -4.6, "RPBE": -4.6, "spread": 1.1}, "400 °C": {"r²SCAN": 2.8, "PBEsol": 3.4, "RPBE": 3.4, "spread": 0.6}}, "in_r²SCAN": {"start's_distance_from_the_void_Å": 0.4, "at_the_start": {"neighbours": {"Ni": {"count": 3, "shortest_Å": 2.13, "mean_Å": 2.19}, "Ta": {"count": 5, "shortest_Å": 2.47, "mean_Å": 2.55}}, "charge_e": -1.22, "volume_Å³": 14.7, "moment_μB": 0.0}, "host_atoms_displaced_over_1_Å_at_the_start": {}, "rise_in_the_cell's_pressure_on_insertion_GPa": 1.77, "estimated_change_at_a_relaxed_volume_eV": {"solution_energy": -0.06, "barrier": -0.02}, "at_the_top": {"neighbours": {"Ni": {"count": 2, "shortest_Å": 2.14, "mean_Å": 2.15}, "Ta": {"count": 6, "shortest_Å": 2.47, "mean_Å": 2.65}}, "charge_e": -1.19, "volume_Å³": 15.5, "moment_μB": 0.0, "atoms_near": "Ni -1.56 1.35 0.58; Ni 1.50 -0.29 -1.52; Ta 0.28 0.10 2.45; Ta -0.95 0.59 -2.24; Ta -0.69 -2.20 -0.98; Ta 1.68 -1.66 0.98; Ta 1.72 1.99 0.60; Ni -2.75 -0.59 -0.78; Ta -2.51 -0.82 1.77; Ni 1.45 2.17 -1.94; Ni -0.40 -2.55 2.08"}, "moving_most_across_the_top": "the guest", "at_the_end": {"neighbours": {"Ni": {"count": 4, "shortest_Å": 2.18, "mean_Å": 2.25}, "Ta": {"count": 5, "shortest_Å": 2.45, "mean_Å": 2.62}}, "charge_e": -1.06, "volume_Å³": 14.3, "moment_μB": 0.0}, "jump_Å": 2.65, "neighbours_left_behind": 4, "other_atoms_that_moved_over_1_Å": ["Ta 1.5", "Ni 1.1"], "band": [[0.0, 0.0], [0.1, 0.14], [0.4, 0.37], [0.7, 0.27], [0.8, 0.41], [1.1, 0.91], [1.5, 1.34], [1.9, 1.25], [2.2, 1.02], [2.5, 0.7], [2.6, 0.53]], "other_bands'_tops_eV": ["1.34", "2.06 (unfinished)", "2.06 (unfinished)", "2.06 (unfinished)"], "moved_with_spin": false, "rise_in_the_cell's_pressure_from_start_to_top_GPa": 0.27}}, {"cell": 1, "solution_energy_eV": {"r²SCAN": -1.66, "PBEsol": -1.76, "RPBE": -1.46}, "barrier_eV": {"r²SCAN": 1.15, "PBEsol": 1.08, "RPBE": 1.05}, "top_over_the_element_eV": {"r²SCAN": -0.5, "PBEsol": -0.69, "RPBE": -0.41}, "end_over_start_eV": {"r²SCAN": 0.75, "PBEsol": 0.77, "RPBE": 0.74}, "log10_of_the_hop's_rate_per_s": {"100 °C": {"r²SCAN": -2.7, "PBEsol": -1.7, "RPBE": -1.3, "spread": 1.4}, "400 °C": {"r²SCAN": 4.5, "PBEsol": 5.1, "RPBE": 5.3, "spread": 0.8}}, "in_r²SCAN": {"start's_distance_from_the_void_Å": 0.4, "at_the_start": {"neighbours": {"Ni": {"count": 3, "shortest_Å": 2.24, "mean_Å": 2.31}, "Ta": {"count": 6, "shortest_Å": 2.44, "mean_Å": 2.59}}, "charge_e": -1.27, "volume_Å³": 15.0, "moment_μB": 0.0, "atoms_near": "Ni -2.18 -0.16 0.50; Ni -0.83 -0.77 -2.00; Ni 1.59 -0.15 1.76; Ta 0.69 2.19 0.81; Ta 1.60 -1.59 -0.99; Ta -0.21 -1.92 1.58; Ta -1.53 1.58 -1.31; Ta 1.53 0.99 -2.00; Ta -1.10 0.66 2.60; Ni -0.72 -2.91 -0.81; Ni 3.18 0.50 0.08; Ni -2.39 2.28 1.08"}, "host_atoms_displaced_over_1_Å_at_the_start": {}, "rise_in_the_cell's_pressure_on_insertion_GPa": 1.69, "estimated_change_at_a_relaxed_volume_eV": {"solution_energy": -0.06, "barrier": -0.01}, "at_the_top": {"neighbours": {"Ni": {"count": 3, "shortest_Å": 2.3, "mean_Å": 2.45}, "Ta": {"count": 6, "shortest_Å": 2.4, "mean_Å": 2.69}}, "charge_e": -1.17, "volume_Å³": 16.1, "moment_μB": 0.0}, "moving_most_across_the_top": "the guest", "at_the_end": {"neighbours": {"Ni": {"count": 2, "shortest_Å": 2.2, "mean_Å": 2.24}, "Ta": {"count": 7, "shortest_Å": 2.42, "mean_Å": 2.68}}, "charge_e": -1.32, "volume_Å³": 16.0, "moment_μB": 0.0}, "jump_Å": 2.27, "neighbours_left_behind": 4, "other_atoms_that_moved_over_1_Å": ["Ta 1.1"], "band": [[0.0, 0.0], [0.1, 0.13], [0.5, 0.81], [1.0, 1.14], [1.7, 0.93], [2.0, 0.89], [2.3, 0.7]], "other_bands'_tops_eV": ["1.14", "1.57 (unfinished)", "1.59 (unfinished)", "1.68 (unfinished)", "1.94 (unfinished)"], "moved_with_spin": false, "rise_in_the_cell's_pressure_from_start_to_top_GPa": 0.2}}, {"cell": 2, "solution_energy_eV": {"r²SCAN": -1.72, "PBEsol": -1.76, "RPBE": -1.52}, "barrier_eV": {"r²SCAN": 1.67, "PBEsol": 1.64, "RPBE": 1.51}, "top_over_the_element_eV": {"r²SCAN": -0.04, "PBEsol": -0.12, "RPBE": -0.01}, "end_over_start_eV": {"r²SCAN": 1.54, "PBEsol": 1.5, "RPBE": 1.42}, "log10_of_the_hop's_rate_per_s": {"100 °C": {"r²SCAN": -9.7, "PBEsol": -9.3, "RPBE": -7.5, "spread": 2.2}, "400 °C": {"r²SCAN": 0.6, "PBEsol": 0.9, "RPBE": 1.8, "spread": 1.2}}, "in_r²SCAN": {"start's_distance_from_the_void_Å": 1.5, "at_the_start": {"neighbours": {"Ni": {"count": 3, "shortest_Å": 2.33, "mean_Å": 2.41}, "Ta": {"count": 7, "shortest_Å": 2.38, "mean_Å": 2.61}}, "charge_e": -1.42, "volume_Å³": 15.2, "moment_μB": 0.0}, "host_atoms_displaced_over_1_Å_at_the_start": {}, "rise_in_the_cell's_pressure_on_insertion_GPa": 1.8, "estimated_change_at_a_relaxed_volume_eV": {"solution_energy": -0.06, "barrier": -0.05}, "at_the_top": {"neighbours": {"Ni": {"count": 1, "shortest_Å": 2.06, "mean_Å": 2.06}, "Ta": {"count": 6, "shortest_Å": 2.35, "mean_Å": 2.55}}, "charge_e": -1.34, "volume_Å³": 15.6, "moment_μB": 0.0}, "moving_most_across_the_top": "the guest", "at_the_end": {"neighbours": {"Ni": {"count": 2, "shortest_Å": 2.07, "mean_Å": 2.18}, "Ta": {"count": 6, "shortest_Å": 2.33, "mean_Å": 2.58}}, "charge_e": -1.26, "volume_Å³": 15.2, "moment_μB": 0.0}, "jump_Å": 2.24, "neighbours_left_behind": 5, "other_atoms_that_moved_over_1_Å": ["Ta 1.0"], "band": [[0.0, 0.0], [0.3, 0.19], [0.7, 0.77], [1.0, 1.15], [1.3, 1.42], [1.6, 1.61], [1.8, 1.68], [2.1, 1.61], [2.2, 1.55]], "other_bands'_tops_eV": ["1.69", "1.81", "2.21 (unfinished)", "2.22 (unfinished)", "2.35 (unfinished)"], "moved_with_spin": false, "rise_in_the_cell's_pressure_from_start_to_top_GPa": 0.58}}, {"cell": 2, "barrier_eV": {"PBEsol": 0.4, "RPBE": 0.39}, "end_over_start_eV": {"PBEsol": -0.03, "RPBE": -0.06}, "log10_of_the_hop's_rate_per_s": {"100 °C": {"r²SCAN": 6.4, "PBEsol": 7.6, "RPBE": 7.7, "spread": 1.3}, "400 °C": {"r²SCAN": 9.6, "PBEsol": 10.2, "RPBE": 10.2, "spread": 0.6}}, "in_r²SCAN": {"start's_distance_from_the_void_Å": 3.1, "at_the_start": {"neighbours": {"Ni": {"count": 4, "shortest_Å": 2.12, "mean_Å": 2.26}, "Ta": {"count": 5, "shortest_Å": 2.52, "mean_Å": 2.59}}, "charge_e": -1.14, "volume_Å³": 14.6, "moment_μB": 0.0}, "host_atoms_displaced_over_1_Å_at_the_start": {"Ni": 4, "Ta": 4}, "rise_in_the_cell's_pressure_on_insertion_GPa": 1.77, "estimated_change_at_a_relaxed_volume_eV": {"solution_energy": -0.06, "barrier": 0.0}, "at_the_top": {"neighbours": {"Ni": {"count": 3, "shortest_Å": 2.15, "mean_Å": 2.2}, "Ta": {"count": 4, "shortest_Å": 2.47, "mean_Å": 2.58}}, "charge_e": -0.95, "volume_Å³": 15.1, "moment_μB": 0.0, "atoms_near": "Ni -1.58 1.12 -0.95; Ni 0.38 -1.86 1.09; Ni -1.04 -1.77 -0.94; Ta 0.96 1.60 -1.62; Ta 1.76 1.20 1.35; Ta -2.01 -0.72 1.41; Ta 1.69 -1.91 -1.12; Ni -0.53 2.81 0.34; Ni 2.96 0.08 -0.81; Ni -0.83 1.67 2.68; Ta 0.17 -0.51 3.30; Ta -0.21 -0.60 -3.30; Ni -2.55 -0.48 -2.18; Ni -2.70 1.66 1.23"}, "moving_most_across_the_top": "the guest", "at_the_end": {"neighbours": {"Ni": {"count": 5, "shortest_Å": 2.09, "mean_Å": 2.16}, "Ta": {"count": 4, "shortest_Å": 2.51, "mean_Å": 2.67}}, "charge_e": -0.86, "volume_Å³": 13.2, "moment_μB": 0.0}, "jump_Å": 2.34, "neighbours_left_behind": 4, "other_atoms_that_moved_over_1_Å": ["Ni 1.6", "Ta 1.5", "Ta 1.4", "Ta 1.1", "Ta 1.1", "Ni 1.1"], "band": [[0.0, 0.0], [0.4, 0.19], [1.0, 0.47], [1.6, 0.17], [1.8, 0.18], [1.9, 0.12], [2.0, 0.17], [2.1, -0.01], [2.3, -0.14]], "other_bands'_tops_eV": ["0.89", "0.99", "0.86 (unfinished)", "1.29 (unfinished)", "1.34 (unfinished)"], "moved_with_spin": false, "rise_in_the_cell's_pressure_from_start_to_top_GPa": 0.0}}, {"cell": 3, "solution_energy_eV": {"r²SCAN": -1.8, "PBEsol": -1.91, "RPBE": -1.65}, "barrier_eV": {"r²SCAN": 1.66, "PBEsol": 1.67, "RPBE": 1.52}, "top_over_the_element_eV": {"r²SCAN": -0.14, "PBEsol": -0.24, "RPBE": -0.13}, "end_over_start_eV": {"r²SCAN": 1.25, "PBEsol": 1.28, "RPBE": 1.25}, "log10_of_the_hop's_rate_per_s": {"100 °C": {"r²SCAN": -9.5, "PBEsol": -9.6, "RPBE": -7.7, "spread": 1.9}, "400 °C": {"r²SCAN": 0.7, "PBEsol": 0.7, "RPBE": 1.7, "spread": 1.0}}, "in_r²SCAN": {"start's_distance_from_the_void_Å": 0.4, "at_the_start": {"neighbours": {"Ni": {"count": 4, "shortest_Å": 2.17, "mean_Å": 2.27}, "Ta": {"count": 4, "shortest_Å": 2.41, "mean_Å": 2.48}}, "charge_e": -1.09, "volume_Å³": 14.2, "moment_μB": 0.0}, "host_atoms_displaced_over_1_Å_at_the_start": {}, "rise_in_the_cell's_pressure_on_insertion_GPa": 1.73, "estimated_change_at_a_relaxed_volume_eV": {"solution_energy": -0.06, "barrier": -0.04}, "at_the_top": {"neighbours": {"Ni": {"count": 2, "shortest_Å": 2.03, "mean_Å": 2.11}, "Ta": {"count": 5, "shortest_Å": 2.38, "mean_Å": 2.58}}, "charge_e": -1.05, "volume_Å³": 14.9, "moment_μB": 0.0}, "moving_most_across_the_top": "the guest", "at_the_end": {"neighbours": {"Ni": {"count": 4, "shortest_Å": 2.07, "mean_Å": 2.26}, "Ta": {"count": 5, "shortest_Å": 2.43, "mean_Å": 2.57}}, "charge_e": -1.16, "volume_Å³": 14.2, "moment_μB": 0.0}, "jump_Å": 3.04, "neighbours_left_behind": 5, "other_atoms_that_moved_over_1_Å": [], "band": [[0.0, 0.0], [0.3, 0.37], [0.8, 1.32], [1.4, 1.61], [1.8, 1.59], [2.1, 1.67], [2.5, 1.51], [2.7, 1.36], [3.0, 1.29]], "other_bands'_tops_eV": ["1.67", "1.97", "1.97", "1.97 (unfinished)", "1.98 (unfinished)"], "moved_with_spin": false, "rise_in_the_cell's_pressure_from_start_to_top_GPa": 0.54}}, {"cell": 3, "solution_energy_eV": {"r²SCAN": -0.77, "PBEsol": -0.95, "RPBE": -0.73}, "end_over_start_eV": {"PBEsol": 0.42, "RPBE": 0.45}, "log10_of_the_hop's_rate_per_s": {"100 °C": {"r²SCAN": -1.5, "PBEsol": -1.4, "RPBE": 0.0, "spread": 1.5}, "400 °C": {"r²SCAN": 5.2, "PBEsol": 5.2, "RPBE": 6.0, "spread": 0.8}}, "in_r²SCAN": {"start's_distance_from_the_void_Å": 0.4, "at_the_start": {"neighbours": {"Ni": {"count": 5, "shortest_Å": 2.16, "mean_Å": 2.3}, "Ta": {"count": 4, "shortest_Å": 2.36, "mean_Å": 2.46}}, "charge_e": -1.13, "volume_Å³": 13.6, "moment_μB": 0.0}, "host_atoms_displaced_over_1_Å_at_the_start": {}, "rise_in_the_cell's_pressure_on_insertion_GPa": 1.83, "estimated_change_at_a_relaxed_volume_eV": {"solution_energy": -0.07, "barrier": -0.04}, "at_the_top": {"neighbours": {"Ni": {"count": 3, "shortest_Å": 2.02, "mean_Å": 2.12}, "Ta": {"count": 5, "shortest_Å": 2.36, "mean_Å": 2.68}}, "charge_e": -0.92, "volume_Å³": 14.5, "moment_μB": 0.0}, "moving_most_across_the_top": "the guest", "at_the_end": {"neighbours": {"Ni": {"count": 3, "shortest_Å": 2.11, "mean_Å": 2.19}, "Ta": {"count": 6, "shortest_Å": 2.45, "mean_Å": 2.63}}, "charge_e": -1.11, "volume_Å³": 14.7, "moment_μB": 0.0}, "jump_Å": 2.04, "neighbours_left_behind": 4, "other_atoms_that_moved_over_1_Å": ["Ni 1.3"], "band": [[0.0, 0.0], [0.3, 0.3], [0.8, 0.52], [1.2, 0.7], [1.8, 1.07], [2.1, 0.93], [2.1, 0.61], [2.0, 0.42]], "other_bands'_tops_eV": ["1.11", "1.21", "1.30", "1.33", "1.21 (unfinished)"], "moved_with_spin": false, "rise_in_the_cell's_pressure_from_start_to_top_GPa": 0.51}}], "run_times": ["a search for paths on the learned potential PET-MAD-S 1.6 (101 atoms): 3,970 s on 16 vCPUs (Intel Xeon).", "r²SCAN relaxations and elastic bands in our DFT code, for a guest in a void, 12 runs (101 atoms): 51 to 131 s each on one H100.", "searches for saddles and their ends with a learned potential, and not DFT, 6 runs (101 atoms): 105 to 146 s each on one shared H100.", "searches for lower electronic states, and single points in r²SCAN, PBEsol and RPBE, in our DFT code, 7 runs (100 to 101 atoms): 60 to 197 s each on one H100.", "r²SCAN relaxation of an element's crystal in our DFT code (4 atoms): 27 s on 8 vCPUs (AMD EPYC).", "PBEsol relaxation of an element's crystal in our DFT code (4 atoms): 21 s on 8 vCPUs (AMD EPYC).", "RPBE relaxation of an element's crystal in our DFT code (4 atoms): 36 s on 8 vCPUs (AMD EPYC).", "searches for lower electronic states, and single points in r²SCAN, PBEsol and RPBE, in our DFT code, 2 runs (100 atoms): 58 to 72 s each on one H200."]}